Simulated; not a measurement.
{"material": "Tl(0001) on W-ended WC(0001) (tungsten carbide structure)", "family": "metal films on conducting carbides and nitrides", "design": {"metal": "Tl(0001)", "substrate": "WC(0001):W"}, "interface": "Tl(0001) on W-ended WC(0001) (tungsten carbide structure)", "metal_structure": "hcp", "model": "A clean film on a clean face, at 0 K. It is strained to a common cell with at least six of its atoms to a layer, and never to a smaller one or a multiple of that, even where the two lattices match, so it usually meets the face at many different sites. The work of adhesion is the work to part them, or twice the metal's surface energy if that is less. The contact angle follows from it by the Young–Dupré equation.", "method": "r²SCAN+rVV10 with PAW at 450 eV, in the DFT code. The learned potential PET-MAD searched for the face's reconstruction and the film's placing, and DFT relaxed the lowest that it found, with the ceramic's lower half held and the film's outer layers rigid. There is no dipole correction. Each material's crystal and surface energy, and an insulator's band edges, were calculated once beforehand, and aren't among this design's timed runs.", "check_against_measurements": {"summary": "The work of adhesion was compared with published wetting, mostly read at second hand (Samsonov 1980, Xiao 1996, Nicholas 1998, Frage 2002, and others). Nearly all is of liquid drops, whose works were divided by 0.78, the median ratio of the liquids' measured tensions to the calculated surface energies. Only six pairs on these crystals were scored, too few for a verdict. Changes between Ag, Cu, Co and Ni on TiN were 0.89 J/m² off, against 1.68 for predicting none. The one change of substrate was 2.7 J/m² off, against a single doubtful angle for Co on ZrN, so the least change is supported only for a change of metal. On TiN and TiC, Ag, Cu, Co and Sn came out 0.5 to 1.2 J/m² too high. Pairs that reacted in the laboratory or were disputed were left out, though some are allowed here, such as Co on TiC. The angle was not scored, and the height is unchecked. Those six are all on the rock salt structure. Two that were found later, Cu on Mo₂C and Ag on Ti₂SnC, were missed by 0.1 and 0.2 J/m². The second was calculated to wet fully, so its value is just twice silver's surface energy. The other structures are unchecked, as are films of Sb, Bi and compounds.", "properties": {"work of adhesion": {"bar": "missed, with an error in a change of 1.30 J/m² where at most 0.45 was allowed, on 4 independent changes where 8 were needed", "least_change_taken_as_resolved": "1.5 J/m²"}}}, "work_of_adhesion_J_per_m2": 0.94, "work_to_part_J_per_m2": 2.09, "work_to_part_before_sides_relax_J_per_m2": 2.26, "work_to_part_by_PET_MAD_J_per_m2": 1.97, "given_back_as_sides_relax_J_per_m2": {"film": 0.16, "ceramic": 0.01}, "contact_angle_degrees": 0, "metal_surface_energy_J_per_m2": 0.47, "ceramic_surface_energy_mean_of_both_faces_J_per_m2": 5.39, "first_layer_above_highest_ceramic_atom_angstrom": 2.55, "first_layer_to_nearest_ceramic_atom": {"Tl–W": {"least_angstrom": 2.82, "mean_angstrom": 2.91, "film_atoms": 9, "film_atoms_near_the_least": 9, "near_means_within_angstrom": 0.35}, "Tl–C": {"least_angstrom": 3.86, "mean_angstrom": 4.03, "film_atoms": 9, "film_atoms_near_the_least": 9, "near_means_within_angstrom": 0.35}}, "in_the_top_angstrom_of_a_cell_of_the_bare_face": "1 W", "area_angstrom2": 95.1, "film_principal_strains": [0.0013, 0.0013], "angle_as_laid_between_film_shortest_in_plane_bond_and_face_shortest_repeat_degrees": 13.9, "k_mesh": [3, 3, 1], "structure_relaxed_by_PET_MAD": {"cell_angstrom": [[-10.173, 2.517, 0.0], [-7.267, -7.552, 0.0], [0.0, 0.0, 28.874]], "elements": ["W", "W", "W", "W", "W", "W", "W", "W", "W", "W", "W", "W", "W", "C", "C", "C", "C", "C", "C", "C", "C", "C", "C", "C", "C", "C", "W", "W", "W", "W", "W", "W", "W", "W", "W", "W", "W", "W", "W", "C", "C", "C", "C", "C", "C", "C", "C", "C", "C", "C", "C", "C", "W", "W", "W", "W", "W", "W", "W", "W", "W", "W", "W", "W", "W", "C", "C", "C", "C", "C", "C", "C", "C", "C", "C", "C", "C", "C", "Tl", "Tl", "Tl", "Tl", "Tl", "Tl", "Tl", "Tl", "Tl", "Tl", "Tl", "Tl", "Tl", "Tl", "Tl", "Tl", "Tl", "Tl", "Tl", "Tl", "Tl", "Tl", "Tl", "Tl", "Tl", "Tl", "Tl", "Tl", "Tl", "Tl", "Tl", "Tl", "Tl", "Tl", "Tl", "Tl"], "positions_angstrom": [[-14.516, -5.032, 12.28], [-13.069, -2.49, 12.274], [-11.636, 0.012, 12.29], [-11.629, -5.024, 12.3], [-10.17, -2.516, 12.286], [-8.715, -0.01, 12.306], [-8.704, -5.048, 12.295], [-7.274, -2.544, 12.278], [-5.826, -0.008, 12.285], [-5.785, -5.048, 12.262], [-4.384, -2.517, 12.266], [-2.917, -0.014, 12.294], [-7.249, -7.551, 12.293], [-7.27, 0.837, 10.908], [-13.069, -4.187, 10.904], [-11.619, -1.666, 10.903], [-4.365, 0.844, 10.912], [-10.168, -4.203, 10.912], [-8.723, -1.682, 10.908], [-8.722, -6.721, 10.913], [-7.264, -4.214, 10.901], [-5.83, -1.679, 10.899], [-15.977, -4.205, 10.9], [-4.355, -4.191, 10.892], [-2.917, -1.673, 10.904], [-10.171, 0.84, 10.916], [-14.53, -5.035, 9.469], [-13.076, -2.514, 9.466], [-11.626, 0.004, 9.47], [-11.625, -5.034, 9.473], [-10.173, -2.518, 9.47], [-8.721, 0.0, 9.473], [-8.72, -5.039, 9.472], [-7.27, -2.521, 9.468], [-5.816, 0.001, 9.47], [-5.812, -5.038, 9.465], [-4.363, -2.515, 9.464], [-2.91, 0.002, 9.472], [0.001, -0.002, 9.472], [-7.267, 0.839, 8.089], [-13.08, -4.196, 8.089], [-11.627, -1.678, 8.089], [-4.36, 0.839, 8.089], [-10.173, -4.196, 8.089], [-8.72, -1.678, 8.089], [-8.72, -6.713, 8.089], [-7.267, -4.196, 8.089], [-5.813, -1.678, 8.089], [-15.987, -4.196, 8.089], [-4.36, -4.196, 8.089], [-2.907, -1.678, 8.089], [-10.173, 0.839, 8.089], [-14.537, -5.033, 6.59], [-13.083, -2.516, 6.59], [-11.63, 0.001, 6.59], [-11.63, -5.033, 6.59], [-10.177, -2.516, 6.59], [-8.723, 0.001, 6.59], [-8.723, -5.033, 6.59], [-7.27, -2.516, 6.59], [-5.817, 0.001, 6.59], [-5.817, -5.033, 6.59], [-4.363, -2.516, 6.59], [-2.91, 0.001, 6.59], [-7.27, -7.551, 6.59], [-7.273, 0.84, 5.5], [-13.087, -4.195, 5.5], [-11.633, -1.677, 5.5], [-4.367, 0.84, 5.5], [-10.18, -4.195, 5.5], [-8.727, -1.677, 5.5], [-8.727, -6.712, 5.5], [-7.273, -4.195, 5.5], [-5.82, -1.677, 5.5], [-15.993, -4.195, 5.5], [-4.367, -4.195, 5.5], [-2.913, -1.677, 5.5], [-10.18, 0.84, 5.5], [-16.735, -2.13, 14.982], [-13.68, -0.091, 14.98], [-18.878, -4.894, 14.895], [-13.331, -3.591, 14.927], [-10.5, -0.914, 14.87], [-15.708, -5.788, 14.863], [-20.001, -1.53, 14.883], [-17.185, 1.202, 14.904], [-22.114, -4.144, 14.866], [-18.337, -2.198, 17.756], [-15.764, 0.281, 17.73], [-20.627, -4.793, 17.679], [-14.861, -2.992, 17.748], [-12.251, -0.569, 17.77], [-17.233, -5.522, 17.697], [-21.639, -1.378, 17.695], [-19.107, 1.142, 17.675], [-24.023, -3.869, 17.582], [-16.653, -1.209, 20.616], [-14.23, 1.309, 20.616], [-19.075, -3.726, 20.616], [-13.262, -2.048, 20.616], [-10.839, 0.47, 20.616], [-15.684, -4.565, 20.616], [-20.044, -0.37, 20.616], [-17.622, 2.148, 20.616], [-22.466, -2.887, 20.616], [-18.591, -1.768, 23.374], [-16.168, 0.749, 23.374], [-21.013, -4.285, 23.374], [-15.199, -2.607, 23.374], [-12.777, -0.09, 23.374], [-17.622, -5.124, 23.374], [-21.982, -0.929, 23.374], [-19.559, 1.588, 23.374], [-24.404, -3.446, 23.374]]}, "structure_relaxed_by_DFT": {"cell_angstrom": [[-10.173, 2.517, 0.0], [-7.267, -7.552, 0.0], [0.0, 0.0, 28.874]], "elements": ["W", "W", "W", "W", "W", "W", "W", "W", "W", "W", "W", "W", "W", "C", "C", "C", "C", "C", "C", "C", "C", "C", "C", "C", "C", "C", "W", "W", "W", "W", "W", "W", "W", "W", "W", "W", "W", "W", "W", "C", "C", "C", "C", "C", "C", "C", "C", "C", "C", "C", "C", "C", "W", "W", "W", "W", "W", "W", "W", "W", "W", "W", "W", "W", "W", "C", "C", "C", "C", "C", "C", "C", "C", "C", "C", "C", "C", "C", "Tl", "Tl", "Tl", "Tl", "Tl", "Tl", "Tl", "Tl", "Tl", "Tl", "Tl", "Tl", "Tl", "Tl", "Tl", "Tl", "Tl", "Tl", "Tl", "Tl", "Tl", "Tl", "Tl", "Tl", "Tl", "Tl", "Tl", "Tl", "Tl", "Tl", "Tl", "Tl", "Tl", "Tl", "Tl", "Tl"], "positions_angstrom": [[-14.535, -5.038, 12.267], [-13.075, -2.485, 12.267], [-11.639, 0.014, 12.28], [-11.634, -5.026, 12.285], [-10.179, -2.505, 12.27], [-8.717, -0.012, 12.283], [-8.708, -5.05, 12.284], [-7.271, -2.535, 12.262], [-5.827, -0.013, 12.266], [-5.787, -5.048, 12.262], [-4.387, -2.519, 12.258], [-2.917, -0.011, 12.277], [-7.246, -7.543, 12.276], [-7.273, 0.838, 10.92], [-13.076, -4.184, 10.924], [-11.623, -1.664, 10.917], [-4.366, 0.845, 10.924], [-10.168, -4.198, 10.929], [-8.719, -1.68, 10.919], [-8.722, -6.72, 10.925], [-7.262, -4.21, 10.919], [-5.828, -1.681, 10.908], [-15.98, -4.2, 10.91], [-4.358, -4.19, 10.908], [-2.918, -1.677, 10.92], [-10.172, 0.838, 10.933], [-14.531, -5.035, 9.463], [-13.078, -2.515, 9.462], [-11.627, 0.004, 9.466], [-11.626, -5.033, 9.47], [-10.173, -2.517, 9.465], [-8.722, -0.0, 9.467], [-8.721, -5.038, 9.469], [-7.27, -2.52, 9.462], [-5.816, 0.001, 9.463], [-5.813, -5.037, 9.46], [-4.362, -2.516, 9.459], [-2.909, 0.001, 9.467], [-0.0, -0.002, 9.466], [-7.267, 0.839, 8.089], [-13.08, -4.196, 8.089], [-11.627, -1.678, 8.089], [-4.36, 0.839, 8.089], [-10.173, -4.196, 8.089], [-8.72, -1.678, 8.089], [-8.72, -6.713, 8.089], [-7.267, -4.196, 8.089], [-5.813, -1.678, 8.089], [-15.987, -4.196, 8.089], [-4.36, -4.196, 8.089], [-2.907, -1.678, 8.089], [-10.173, 0.839, 8.089], [-14.537, -5.033, 6.59], [-13.083, -2.516, 6.59], [-11.63, 0.001, 6.59], [-11.63, -5.033, 6.59], [-10.177, -2.516, 6.59], [-8.723, 0.001, 6.59], [-8.723, -5.033, 6.59], [-7.27, -2.516, 6.59], [-5.817, 0.001, 6.59], [-5.817, -5.033, 6.59], [-4.363, -2.516, 6.59], [-2.91, 0.001, 6.59], [-7.27, -7.551, 6.59], [-7.273, 0.84, 5.5], [-13.087, -4.195, 5.5], [-11.633, -1.677, 5.5], [-4.367, 0.84, 5.5], [-10.18, -4.195, 5.5], [-8.727, -1.677, 5.5], [-8.727, -6.712, 5.5], [-7.273, -4.195, 5.5], [-5.82, -1.677, 5.5], [-15.993, -4.195, 5.5], [-4.367, -4.195, 5.5], [-2.913, -1.677, 5.5], [-10.18, 0.84, 5.5], [-16.928, -1.968, 14.884], [-13.566, -0.236, 14.89], [-18.884, -4.865, 14.829], [-13.521, -3.666, 14.827], [-10.453, -0.907, 14.818], [-15.8, -5.81, 14.818], [-20.166, -1.528, 14.786], [-17.168, 1.3, 14.828], [-22.074, -4.149, 14.791], [-18.496, -2.042, 17.742], [-15.709, 0.402, 17.633], [-20.701, -4.644, 17.693], [-15.043, -2.85, 17.66], [-12.269, -0.404, 17.773], [-17.344, -5.351, 17.73], [-21.791, -1.171, 17.637], [-19.101, 1.3, 17.652], [-24.083, -3.703, 17.587], [-16.593, -1.291, 20.524], [-14.17, 1.226, 20.524], [-19.015, -3.808, 20.524], [-13.202, -2.13, 20.524], [-10.779, 0.387, 20.524], [-15.624, -4.648, 20.524], [-19.984, -0.452, 20.524], [-17.562, 2.065, 20.524], [-22.406, -2.969, 20.524], [-18.53, -1.851, 23.282], [-16.108, 0.667, 23.282], [-20.953, -4.368, 23.282], [-15.139, -2.69, 23.282], [-12.717, -0.172, 23.282], [-17.562, -5.207, 23.282], [-21.922, -1.012, 23.282], [-19.499, 1.506, 23.282], [-24.344, -3.529, 23.282]]}, "work_of_adhesion_is_capped": "The calculated work to part is larger than the metal's own work of cohesion, so the work of adhesion is the latter. The work to part is the interface's, and a margin of under about 0.1 J/m² doesn't settle which would break first.", "run_times": ["search of a film's placings with PET-MAD (114 atoms): 81 s on 16 vCPUs (AMD EPYC).", "r²SCAN+rVV10 relaxation of a slab, 5 runs (36 to 114 atoms): 86 to 375 s each on 16 vCPUs (AMD EPYC, Intel Xeon)."]}